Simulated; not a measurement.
{"series": "Er on Ti's site in different crystals", "what_changes": "the host, in order of its band gap", "about": "These values are gathered from the members' own records, and the series may have further members that aren't given here. A pair of members is compared in the methods that have both. The methods disagree on it if two put it in opposite orders, each by more than any stated margin, and it's otherwise too close to tell if one is within that margin. Signs are counted likewise. A percentage is null where the mean size is within the margin. Agreement between methods doesn't show that they're right.", "quantities": [{"quantity": "the donor level, at which it stops being positive, in eV below the conduction-band bottom", "methods_and_checks": ["Each member is one guest atom in a supercell at one k-point, corrected for the cell's size, and usually by a larger cell in r²SCAN, which in narrow gaps has four. With VASP its structures were searched for in PBEsol and relaxed in r²SCAN, with rVV10 where that is named. The hybrids HSE06 and DD-RSH-CAM, in our DFT code, start mainly from those and from each other's, and r²SCAN's levels are set against HSE06's band edges, so the three aren't independent. Spin–orbit coupling is left out. Where an element has several sites, members may be on different ones. A value that isn't settled is left out, and the members' own records have further doubts. On 104 measured levels r²SCAN was 14% of the gap off on average, which passed our mark. It missed on 3d metals on a site and in Ge. On 105 measured levels HSE06 was 13% of the gap off on average, which passed our mark. It missed on 3d metals on a site, on interstitials and in Ge. On 98 measured levels DD-RSH-CAM was 16% of the gap off on average, which passed our mark. It missed on 3d metals on a site, on interstitials, in Ge, on single acceptors, on interstitial hydrogen and on 3d metals. The tests of the method as it's run here weren't blind: the calculation, and our rules for which values count, were refined after results on those cases had been seen, though nothing was fitted to them. In earlier blind tests against measurement, all three passed our mark on hydrogen and missed it on single donors, and r²SCAN passed it on 3d metals and missed it on single acceptors. A level in the gap is never negative, so the tally of signs says nothing here."], "members": [{"member": "PbTiO3 (P4mm)", "note": "None is counted, though there may be one, in r²SCAN. It isn't settled in HSE06 and DD-RSH-CAM. Its 4f electrons are held in the core."}, {"member": "TiO2 (P4_2/mnm)", "note": "It is (+1/−1) in each method. Its 4f electrons are held in the core.", "r²SCAN": 3.02, "HSE06": 2.78, "DD-RSH-CAM": 3.19}, {"member": "SrTiO3 (Pm-3m)", "note": "It is (+1/−1) in each method. It rests on an O–O bond that is hardly bound to the guest, if at all, in HSE06 and DD-RSH-CAM. The host is probably unstable at 0 K. Its 4f electrons are held in the core.", "r²SCAN": 2.87, "HSE06": 2.73, "DD-RSH-CAM": 3.16}, {"member": "TiO2 (I4_1/amd)", "note": "It is (+1/−1) in r²SCAN and HSE06. Its 4f electrons are held in the core. In DD-RSH-CAM a state came from a start with a further trapped hole, which r²SCAN wasn't given. It was also given starting structures that our other runs suggested, which other members may have lacked.", "r²SCAN": 2.81, "HSE06": 2.56, "DD-RSH-CAM": 3.03}, {"member": "BaTiO3 (R3m)", "note": "It is (+1/−1) in each method. Its 4f electrons are held in the core.", "r²SCAN": 3.47, "HSE06": 3.42, "DD-RSH-CAM": 3.85}], "agreement": {"margin": 0.05, "all methods": {"on_each_member's_sign": {"agree": 4, "disagree": 0}, "on_each_pair's_order": {"agree": 5, "disagree": 0, "too_close_to_tell": 1}}, "HSE06 against r²SCAN": {"on_each_member's_sign": {"agree": 4, "disagree": 0}, "on_each_pair's_order": {"agree": 5, "disagree": 0, "too_close_to_tell": 1}, "mean_difference": -0.17, "mean_absolute_difference_as_percent_of_the_mean_size": 5.6, "mean_absolute_difference_in_changes_between_members_as_percent_of_their_mean_size": 32.9}, "DD-RSH-CAM against r²SCAN": {"on_each_member's_sign": {"agree": 4, "disagree": 0}, "on_each_pair's_order": {"agree": 5, "disagree": 0, "too_close_to_tell": 1}, "mean_difference": 0.265, "mean_absolute_difference_as_percent_of_the_mean_size": 8.7, "mean_absolute_difference_in_changes_between_members_as_percent_of_their_mean_size": 32.9}}}, {"quantity": "the acceptor level, at which it turns negative, in eV above the valence-band top", "methods_and_checks": ["Each member is one guest atom in a supercell at one k-point, corrected for the cell's size, and usually by a larger cell in r²SCAN, which in narrow gaps has four. With VASP its structures were searched for in PBEsol and relaxed in r²SCAN, with rVV10 where that is named. The hybrids HSE06 and DD-RSH-CAM, in our DFT code, start mainly from those and from each other's, and r²SCAN's levels are set against HSE06's band edges, so the three aren't independent. Spin–orbit coupling is left out. Where an element has several sites, members may be on different ones. A value that isn't settled is left out, and the members' own records have further doubts. On 104 measured levels r²SCAN was 14% of the gap off on average, which passed our mark. It missed on 3d metals on a site and in Ge. On 105 measured levels HSE06 was 13% of the gap off on average, which passed our mark. It missed on 3d metals on a site, on interstitials and in Ge. On 98 measured levels DD-RSH-CAM was 16% of the gap off on average, which passed our mark. It missed on 3d metals on a site, on interstitials, in Ge, on single acceptors, on interstitial hydrogen and on 3d metals. The tests of the method as it's run here weren't blind: the calculation, and our rules for which values count, were refined after results on those cases had been seen, though nothing was fitted to them. In earlier blind tests against measurement, all three passed our mark on hydrogen and missed it on single donors, and r²SCAN passed it on 3d metals and missed it on single acceptors. A level in the gap is never negative, so the tally of signs says nothing here."], "members": [{"member": "PbTiO3 (P4mm)", "note": "None is counted, though there may be one, in r²SCAN. It isn't settled in HSE06. Its 4f electrons are held in the core.", "DD-RSH-CAM": 0.48}, {"member": "TiO2 (P4_2/mnm)", "note": "It is (+1/−1) in each method. Its 4f electrons are held in the core.", "r²SCAN": 0.36, "HSE06": 0.63, "DD-RSH-CAM": 0.93}, {"member": "SrTiO3 (Pm-3m)", "note": "It is (+1/−1) in each method. It rests on an O–O bond that is hardly bound to the guest, if at all, in HSE06 and DD-RSH-CAM. The host is probably unstable at 0 K. Its 4f electrons are held in the core.", "r²SCAN": 0.46, "HSE06": 0.6, "DD-RSH-CAM": 1.11}, {"member": "TiO2 (I4_1/amd)", "note": "It is (+1/−1) in r²SCAN and HSE06. Its 4f electrons are held in the core. In DD-RSH-CAM a state came from a start with a further trapped hole, which r²SCAN wasn't given. It was also given starting structures that our other runs suggested, which other members may have lacked.", "r²SCAN": 0.82, "HSE06": 1.11, "DD-RSH-CAM": 1.74}, {"member": "BaTiO3 (R3m)", "note": "It is (+1/−1) in each method. Its 4f electrons are held in the core.", "r²SCAN": 0.49, "HSE06": 0.74, "DD-RSH-CAM": 1.34}], "agreement": {"margin": 0.05, "all methods": {"on_each_member's_sign": {"agree": 4, "disagree": 0}, "on_each_pair's_order": {"agree": 4, "disagree": 0, "too_close_to_tell": 2}}, "r²SCAN against DD-RSH-CAM": {"on_each_member's_sign": {"agree": 4, "disagree": 0}, "on_each_pair's_order": {"agree": 5, "disagree": 0, "too_close_to_tell": 1}, "mean_difference": -0.748, "mean_absolute_difference_as_percent_of_the_mean_size": 58.4, "mean_absolute_difference_in_changes_between_members_as_percent_of_their_mean_size": 47.0}, "HSE06 against DD-RSH-CAM": {"on_each_member's_sign": {"agree": 4, "disagree": 0}, "on_each_pair's_order": {"agree": 5, "disagree": 0, "too_close_to_tell": 1}, "mean_difference": -0.51, "mean_absolute_difference_as_percent_of_the_mean_size": 39.8, "mean_absolute_difference_in_changes_between_members_as_percent_of_their_mean_size": 40.6}}}, {"quantity": "formation energy from the elements at 0 K, with the Fermi level in mid-gap, in eV", "methods_and_checks": ["The guest comes from its element at 0 K, and any atom that it replaces returns to its own, so no compound limits their chemical potentials. The Fermi level is in the middle of HSE06's gap, and each method has its own lowest charge there. The elements have r²SCAN's structures and magnetic orders in each method, but for weak moments and moves worth under 0.05 eV, and any change that r²SCAN found in a larger supercell is added in each. Unless it's noted otherwise, the r²SCAN and rev-vdW-DF2 values are VASP's, shifted by our DFT code's difference from it on single points in r²SCAN. The HSE06 value comes from the same code and supercells as its levels, with no dispersion forces. The rev-vdW-DF2 value comes from single points in VASP on r²SCAN's structures and spins, at each charge within 0.5 eV of the lowest in r²SCAN. HSE06's and rev-vdW-DF2's formation energies haven't been checked against measurements."], "members": [{"member": "PbTiO3 (P4mm)", "note": "HSE06's value rests on elemental Ti, and a hybrid is poorly suited to a metal with partly filled d bands. The shift of VASP's values is 0.48 eV upwards. The 4f electrons of Er are held in the core, in the metal too, which may move all these values alike by some tenths of an eV. Its 4f electrons are held in the core.", "r²SCAN": 0.38, "HSE06": 0.53, "rev-vdW-DF2": 0.43}, {"member": "TiO2 (P4_2/mnm)", "note": "HSE06's value rests on elemental Ti, and a hybrid is poorly suited to a metal with partly filled d bands. The shift of VASP's values is 0.45 eV upwards. The 4f electrons of Er are held in the core, in the metal too, which may move all these values alike by some tenths of an eV. Its 4f electrons are held in the core.", "r²SCAN": 0.85, "HSE06": 0.93, "rev-vdW-DF2": 0.84}, {"member": "BaTiO3 (P4mm)", "note": "HSE06's value rests on elemental Ti, and a hybrid is poorly suited to a metal with partly filled d bands. The shift of VASP's values is 0.51 eV upwards. The 4f electrons of Er are held in the core, in the metal too, which may move all these values alike by some tenths of an eV. The host is probably unstable at 0 K. Its 4f electrons are held in the core.", "r²SCAN": 1.01, "HSE06": 0.94, "rev-vdW-DF2": 1.1}, {"member": "SrTiO3 (Pm-3m)", "note": "HSE06's value rests on elemental Ti, and a hybrid is poorly suited to a metal with partly filled d bands. The shift of VASP's values is 0.57 eV upwards. The 4f electrons of Er are held in the core, in the metal too, which may move all these values alike by some tenths of an eV. The host is probably unstable at 0 K. Its 4f electrons are held in the core.", "r²SCAN": 2.09, "HSE06": 2.07, "rev-vdW-DF2": 2.08}, {"member": "TiO2 (I4_1/amd)", "note": "HSE06's value rests on elemental Ti, and a hybrid is poorly suited to a metal with partly filled d bands. The shift of VASP's values is 0.48 eV upwards. The 4f electrons of Er are held in the core, in the metal too, which may move all these values alike by some tenths of an eV. Its 4f electrons are held in the core. In DD-RSH-CAM a state came from a start with a further trapped hole, which r²SCAN wasn't given. It was also given starting structures that our other runs suggested, which other members may have lacked.", "r²SCAN": 1.49, "HSE06": 1.61, "rev-vdW-DF2": 1.5}, {"member": "BaTiO3 (R3m)", "note": "HSE06's value rests on elemental Ti, and a hybrid is poorly suited to a metal with partly filled d bands. The shift of VASP's values is 0.54 eV upwards. The 4f electrons of Er are held in the core, in the metal too, which may move all these values alike by some tenths of an eV. Its 4f electrons are held in the core.", "r²SCAN": 0.86, "HSE06": 0.81, "rev-vdW-DF2": 0.95}], "agreement": {"margin": 0.1, "all methods": {"on_each_member's_sign": {"agree": 6, "disagree": 0}, "on_each_pair's_order": {"agree": 13, "disagree": 1, "too_close_to_tell": 1}}, "HSE06 against r²SCAN": {"on_each_member's_sign": {"agree": 6, "disagree": 0}, "on_each_pair's_order": {"agree": 13, "disagree": 0, "too_close_to_tell": 2}, "mean_difference": 0.035, "mean_absolute_difference_as_percent_of_the_mean_size": 7.3, "mean_absolute_difference_in_changes_between_members_as_percent_of_their_mean_size": 16.1}, "rev-vdW-DF2 against r²SCAN": {"on_each_member's_sign": {"agree": 6, "disagree": 0}, "on_each_pair's_order": {"agree": 14, "disagree": 0, "too_close_to_tell": 1}, "mean_difference": 0.0367, "mean_absolute_difference_as_percent_of_the_mean_size": 3.9, "mean_absolute_difference_in_changes_between_members_as_percent_of_their_mean_size": 7.9}}}]}